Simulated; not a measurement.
{"formula": "Pd4AuB", "space_group": "C2/c", "property": "plasma frequency and Fermi velocity", "method": {"name": "r²SCAN", "program": "The DFT code and BoltzTraP2 26.3.1", "known_error": "In our tests on 28 metals, its plasma frequencies missed the measured ones by 13% in the median and were mostly too high, most of all in the magnets Fe and FeSn, at 1.7 and 2.6 times the measured."}, "notes": ["BoltzTraP2 interpolated the bands from 7676 irreducible k-points. The sums over the Fermi surface are at 300 K, without spin–orbit coupling. The plasma frequency is Drude's, unscreened. All electrons are taken to have one mean free path λ, which isn't calculated. Correlations that make electrons heavier are left out."], "values": {"plasma_frequency_eV": 4.9, "rms_fermi_velocity_1e5_m_per_s": 6.62, "resistivity_times_mean_free_path_1e-16_ohm_m2": 14.2, "lowest_plasma_frequency_eV": 4.24, "highest_plasma_frequency_eV": 5.31, "resistivity_times_mean_free_path_along_best_axis_1e-16_ohm_m2": 12.2, "resistivity_times_mean_free_path_along_worst_axis_1e-16_ohm_m2": 17.7}, "structure": {"cell": {"a": 12.815, "b": 4.956, "c": 5.652, "beta": 107.41}, "sites": [["Pd", "8f", 0.0968, 0.0904, 0.9472], ["Pd", "8f", 0.1955, 0.403, 0.6394], ["Au", "4e", 0, 0.4024, 0.25], ["B", "4c", 0.25, 0.25, 0]], "relaxed_in": "r²SCAN", "starting_structure": "a calculated one from the Alexandria database"}, "ground_state": {"method": "r²SCAN", "program": "dft", "energy_above_hull_meV_per_atom": 0, "magnetic_order": "none"}, "notes_on_the_results": {"notes": ["The plasma frequency is 5.31 eV along b, 5.07 at 18° from the normal to the bc plane and 4.24 at 18° from c, with a root mean square of 4.90. On their own k-mesh, these sums have 0.30 states per eV and atom at the Fermi level.", "The resistivity times λ is 12.2 × 10⁻¹⁶ Ω m² along b, 13.6 at 16° from the normal to the bc plane and 17.7 at 16° from c, with a harmonic mean of 14.2."]}, "run_times": {"this_property": ["r²SCAN single point with band energies, 19 runs (12 atoms, 288 k-points): from 14 s (bands at 119 k-points) to 90 s (bands at 886 k-points) on 16 vCPUs, summing to 9.3 min.", "BoltzTraP2, band interpolation and Boltzmann transport, 4 runs (12 atoms, 5 bands): from 7 s (119 irreducible k-points) to 36 s (2,659 irreducible k-points) on 4 vCPUs (AMD EPYC), summing to 58 s.", "BoltzTraP2, band interpolation and Boltzmann transport (12 atoms, 5 bands, 7,676 irreducible k-points): 2.4 min on 32 vCPUs (Intel Xeon).", "Together these used 3.8 vCPU-hours."]}}